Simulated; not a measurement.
{"formula": "MgAlON", "space_group": "Pca2_1", "property": "refractive index and optical absorption", "method": {"name": "r²SCAN by independent particles, moved to HSE06's gap, without excitons, local fields, phonons or spin–orbit coupling", "program": "dft", "known_error": "In our tests on 54 crystals with direct gaps over 1.2 eV, it missed the refractive index measured below the gap by 3% on average, while Abbe numbers were about a quarter too high, and absorption near the edge was often only half the measured."}, "notes": ["The remaining notes are on the crystal's structure and ground state.", "The gap in r²SCAN is typically 20 to 30% too narrow, by our tests."], "structure": {"cell": {"a": 5.525, "b": 6.355, "c": 5.062}, "sites": [["Mg", "4a", 0.0829, 0.1343, 0], ["Al", "4a", 0.0867, 0.6143, 0.0067], ["O", "4a", 0.067, 0.1382, 0.6016], ["N", "4a", 0.0975, 0.6105, 0.6374]], "relaxed_in": "r²SCAN", "starting_structure": "a calculated one from the Open Quantum Materials Database"}, "values": {"refractive_index_at_long_wavelengths": 1.83, "electronic_permittivity": 3.34, "refractive_index_at_589_nm": 1.86, "refractive_index_at_589_nm_by_polarisation": {"along a": 1.85, "along b": 1.84, "along c": 1.88}, "birefringence_at_long_wavelengths": 0.031, "birefringence_at_589_nm": 0.035, "abbe_number": 39, "onset_of_direct_absorption_at_1_per_μm_eV": 4.44, "onset_above_band_gap_eV": 0.11, "onset_of_direct_absorption_at_10_per_μm_eV": 5.67, "direct_absorption_at_589_nm_per_μm": 0, "efficiency_of_an_ideal_solar_cell_0.5_μm_thick_by_direct_absorption_percent": 0.0}, "ground_state": {"method": "r²SCAN", "program": "dft", "energy_above_hull_meV_per_atom": 85, "magnetic_order": "none"}, "notes_on_the_results": {"notes": ["Every transition is moved up by 0.76 eV, which makes the least direct gap 4.33 eV, as in HSE06. That is also its band gap.", "The transition across r²SCAN's least direct gap, at Γ, is allowed: its Kane energy 2|p|²/m is 1.94 eV, as a mean over polarisations (0.00 along a, 0.00 along b and 5.8 along c).", "Some polarisation reaches 1 per μm at 4.34 eV, and at 5.26 eV all of them do, a spread of 0.92 eV. By axis, it is first reached at 4.71 eV along a, 5.26 eV along b and 4.34 eV along c.", "Up to 11 eV, the mean ε₂, smoothed, has a peak of 4.6 at 8.7 eV.", "The onsets share the error of HSE06's gap. In our tests on crystals other than halides to which it gave 4 to 6 eV, HSE06 missed 14 measured band gaps by 0.4 eV on average, nearly always too narrow, and 28 edges of absorption by as much, either way."]}, "run_times": {"this_property": ["HSE06 single point (16 atoms, 36 k-points): 10 s on 16 vCPUs (AMD EPYC).", "r²SCAN single point with independent-particle optics, 2 runs (16 atoms, 96 k-points): 12 s (1 k-point for the optics, 26 empty bands) and 3.0 min (42 empty bands) on 4 vCPUs (AMD EPYC).", "Together these used 16 vCPU-minutes."]}}